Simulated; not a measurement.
{"material": "amorphous Si₆₀Ca₄₀ oxynitride with 41% N", "family": "silicate glasses and oxynitrides", "design": {"base": "Si", "second": "Ca", "second_percent": 40, "third": null, "third_percent": 0, "fourth": null, "fourth_percent": 0, "nitrogen": 41}, "nominal_atomic_percent": {"Ca": 17.18, "N": 23.39, "O": 33.65, "Si": 25.78}, "method": "One cell of this glass, which learned potentials quenched from the melt and DFT then relaxed. One cell's values scatter about the glass's. Springs kept the hot anions from pairing. So fast a quench leaves more disorder than a real glass has, and the composition may really crystallise or unmix. VASP then calculated the cells in r²SCAN+rVV10 at one k-point, without spin. A cell counts as relaxed if no force is over 0.15 eV/Å. A learned potential proposes how the ions follow a strain or a field, and directions in which it slides are pinned. That can leave one cell's modulus a fifth too high. The moduli are Voigt's averages, an upper bound. Neighbours are counted within 1.32 times the cation's usual distance to its three nearest anions, and their means are over the cations. The mean bond length averages each kind of bond's median. The formation energy is from the elements' crystals and molecules, whose runs had their own cutoff and k-meshes, with no correction. The electrons' responses are plain r²SCAN's. The spectrum is of independent electrons on a finer mesh, with the empty bands raised by HSE06's shift. Tauc's line is fitted where α is 30,000 to 200,000 per cm, and no gap is given where it ends well below the cells' lowest transitions. The index is at 633 nm, from ε∞ in a finite field, with that spectrum's dispersion.", "check_against_measurements": {"summary": "Against measurements on dense films and bulk glasses of oxides and oxynitrides, this method's mean error, and its root-mean-square error in a change, were: density 1% low and 5% (45 cases); Young's modulus 18% low and 21% (29 cases); index 1% high and 3% (34 cases); dielectric constant κ 3% low and 37% (76 cases); Tauc gap 13% low and 23% (31 cases, and 1 with no value). Over amorphous materials of all sorts, they were 1% high and 2% for 50 bond lengths, and 1% high and 13% for 53 coordination numbers. No formation energy or thermal conductivity was compared.", "properties": {"density": {"bar": "met", "least_change_taken_as_resolved": "12%"}, "Young's modulus": {"bar": "missed, with an error in a change of 21% (23% among films), against a bar of 11% and 64% for predicting no change", "least_change_taken_as_resolved": "26%"}, "refractive index": {"bar": "missed, with an error in a change of 4.1% among films, against a bar of 3.5% and 19% for predicting no change", "least_change_taken_as_resolved": "7%"}, "dielectric constant κ": {"bar": "missed, with an error in a change of 37% (45% among films), against a bar of 15% and 90% for predicting no change", "least_change_taken_as_resolved": "57%"}, "Tauc gap": {"bar": "missed, with an error in a change of 23%, against a bar of 9% and 39% for predicting no change", "least_change_taken_as_resolved": "26%"}, "mean bond length": {"bar": "missed, with an error in a change of 2.7% among films, against a bar of 2% and 22% for predicting no change", "least_change_taken_as_resolved": "4%"}, "mean coordination number": {"bar": "missed, with an error in a change of 13% (15% among films), against a bar of 10% and 69% for predicting no change", "least_change_taken_as_resolved": "17%"}}}, "atoms_in_the_cell": {"Ca": 17, "N": 24, "O": 35, "Si": 27}, "density_g_per_cm3": 2.81, "youngs_modulus_gpa": 107.277, "mean_coordination": 4.773, "mean_bond_length_angstrom": 2.052, "formation_energy_ev_per_atom": -2.37, "static_dielectric_constant": 9.383, "refractive_index": 1.779, "tauc_gap_ev": 5.286, "bulk_modulus_gpa": 73.871, "shear_modulus_gpa": 42.639, "electronic_dielectric_constant": 3.089, "hse06_gap_between_levels_at_gamma_ev": 4.326, "failures": [], "structure_from_the_learned_potential": {"cubic_cell_side_angstrom": 11.157, "positions_angstrom": {"Ca": [[0.581, 3.302, 10.747], [7.262, 2.888, 8.486], [2.965, 8.64, 5.063], [9.43, 9.407, 10.126], [1.991, 9.114, 9.591], [4.772, 2.62, 5.174], [4.799, 10.872, 7.585], [6.579, 7.725, 10.018], [9.21, 3.261, 2.728], [9.519, 5.2, 8.157], [1.556, 6.322, 2.635], [10.106, 8.568, 3.783], [3.451, 5.379, 10.513], [7.416, 10.044, 1.427], [7.448, 6.567, 4.743], [8.011, 0.311, 6.29], [1.433, 2.741, 3.534]], "N": [[3.108, 5.99, 4.511], [8.022, 5.477, 1.246], [5.153, 1.435, 3.087], [0.801, 2.191, 6.432], [4.858, 0.679, 9.674], [7.208, 2.346, 4.73], [9.132, 2.594, 6.627], [2.049, 6.901, 6.803], [3.052, 10.937, 2.131], [2.737, 1.081, 4.677], [3.2, 3.126, 9.486], [9.408, 3.016, 0.349], [3.282, 8.137, 2.799], [7.841, 1.357, 2.047], [7.412, 4.83, 6.697], [3.764, 2.135, 0.803], [8.967, 4.73, 4.549], [4.537, 6.175, 6.988], [10.504, 7.138, 1.636], [2.607, 4.128, 6.867], [5.217, 3.457, 7.404], [3.752, 3.779, 3.079], [5.441, 6.138, 2.68], [0.594, 8.941, 5.532]], "O": [[5.562, 5.974, 11.148], [3.729, 8.927, 7.348], [1.524, 10.916, 6.999], [10.478, 2.157, 4.184], [3.042, 9.063, 0.173], [10.491, 7.123, 7.233], [5.465, 4.81, 4.988], [7.96, 4.608, 9.715], [3.37, 7.22, 9.294], [6.317, 9.973, 6.224], [0.23, 4.584, 3.292], [5.936, 3.731, 1.487], [7.003, 0.557, 8.201], [5.795, 8.257, 4.205], [0.151, 7.935, 10.252], [7.038, 10.766, 3.852], [7.32, 1.572, 10.526], [8.219, 8.074, 0.368], [10.156, 5.483, 10.637], [2.316, 0.69, 10.596], [5.301, 9.007, 1.7], [1.415, 5.78, 0.358], [10.31, 0.171, 5.803], [8.346, 7.97, 8.486], [8.748, 8.438, 5.76], [1.147, 1.853, 1.52], [3.393, 1.578, 7.173], [0.315, 3.977, 8.564], [6.873, 10.04, 10.306], [4.474, 10.35, 4.426], [10.256, 9.655, 7.72], [0.085, 4.695, 6.084], [8.225, 7.758, 2.921], [11.135, 6.669, 4.706], [9.3, 0.081, 0.255]], "Si": [[4.674, 2.812, 2.042], [8.79, 7.074, 1.544], [3.796, 0.414, 3.547], [8.811, 4.554, 11.077], [6.255, 5.341, 1.299], [4.954, 7.788, 2.805], [10.403, 1.886, 5.749], [8.554, 1.513, 0.51], [9.294, 8.295, 7.258], [5.725, 4.9, 6.699], [6.0, 9.81, 4.701], [3.537, 7.378, 7.731], [0.934, 3.748, 7.118], [6.497, 0.361, 9.756], [0.543, 7.357, 6.138], [2.432, 1.03, 1.061], [3.712, 1.7, 10.282], [3.543, 9.348, 1.612], [0.123, 10.204, 6.506], [2.109, 1.136, 6.231], [10.596, 5.058, 4.606], [3.032, 5.637, 6.142], [3.645, 3.145, 7.88], [0.036, 6.671, 0.117], [8.142, 3.602, 5.604], [6.902, 1.33, 3.396], [4.378, 5.178, 3.75]]}}, "structure_relaxed_by_dft": {"cubic_cell_side_angstrom": 11.134, "positions_angstrom": {"Ca": [[0.582, 3.325, 10.729], [7.223, 2.88, 8.485], [2.976, 8.573, 5.05], [9.415, 9.378, 10.093], [1.983, 9.1, 9.551], [4.777, 2.592, 5.167], [4.786, 10.844, 7.573], [6.534, 7.73, 9.999], [9.189, 3.26, 2.723], [9.488, 5.187, 8.145], [1.534, 6.315, 2.62], [10.091, 8.575, 3.78], [3.454, 5.367, 10.507], [7.429, 10.01, 1.432], [7.439, 6.564, 4.736], [7.984, 0.323, 6.271], [1.424, 2.749, 3.535]], "N": [[3.106, 5.988, 4.486], [8.015, 5.458, 1.257], [5.147, 1.413, 3.074], [0.799, 2.194, 6.421], [4.856, 0.723, 9.625], [7.189, 2.347, 4.722], [9.108, 2.598, 6.624], [2.05, 6.885, 6.786], [3.034, 10.905, 2.126], [2.724, 1.083, 4.664], [3.171, 3.133, 9.466], [9.399, 3.009, 0.352], [3.275, 8.11, 2.762], [7.855, 1.34, 2.055], [7.402, 4.834, 6.688], [3.756, 2.121, 0.801], [8.942, 4.729, 4.536], [4.529, 6.171, 6.962], [10.488, 7.116, 1.627], [2.601, 4.118, 6.838], [5.206, 3.454, 7.39], [3.754, 3.752, 3.075], [5.438, 6.113, 2.673], [0.6, 8.926, 5.533]], "O": [[5.559, 5.972, 11.128], [3.703, 8.916, 7.347], [1.515, 10.905, 7.011], [10.453, 2.148, 4.181], [3.091, 9.077, 0.129], [10.451, 7.097, 7.209], [5.449, 4.783, 4.981], [7.933, 4.591, 9.701], [3.375, 7.194, 9.288], [6.305, 9.942, 6.225], [0.226, 4.574, 3.279], [5.932, 3.712, 1.465], [7.019, 0.541, 8.195], [5.762, 8.22, 4.214], [0.163, 7.91, 10.22], [7.018, 10.734, 3.853], [7.295, 1.584, 10.522], [8.201, 8.047, 0.356], [10.133, 5.471, 10.606], [2.3, 0.694, 10.565], [5.313, 8.987, 1.704], [1.41, 5.75, 0.355], [10.283, 0.175, 5.814], [8.304, 7.946, 8.469], [8.722, 8.422, 5.736], [1.14, 1.85, 1.533], [3.395, 1.58, 7.156], [0.308, 3.98, 8.547], [6.841, 10.023, 10.309], [4.454, 10.317, 4.431], [10.227, 9.623, 7.711], [0.076, 4.7, 6.07], [8.211, 7.755, 2.915], [11.115, 6.669, 4.681], [9.287, 0.083, 0.216]], "Si": [[4.675, 2.792, 2.031], [8.778, 7.06, 1.539], [3.781, 0.402, 3.542], [8.792, 4.543, 11.059], [6.255, 5.327, 1.298], [4.945, 7.756, 2.792], [10.377, 1.885, 5.751], [8.546, 1.509, 0.507], [9.258, 8.273, 7.242], [5.715, 4.898, 6.689], [5.983, 9.776, 4.701], [3.528, 7.358, 7.723], [0.932, 3.751, 7.099], [6.482, 0.366, 9.745], [0.54, 7.338, 6.129], [2.418, 1.021, 1.058], [3.694, 1.709, 10.254], [3.549, 9.329, 1.589], [0.121, 10.184, 6.505], [2.105, 1.133, 6.222], [10.569, 5.065, 4.592], [3.029, 5.622, 6.115], [3.637, 3.145, 7.865], [0.033, 6.652, 0.11], [8.126, 3.605, 5.598], [6.894, 1.317, 3.39], [4.372, 5.157, 3.738]]}}, "run_times": ["melt and quench on the learned potential PET-MAD-S 1.6 (with VASP's single points, to correct its pressure), 6 runs (102 to 103 atoms): 4,153 to 19,185 s each on 4 vCPUs (AMD EPYC, Intel Xeon).", "r²SCAN+rVV10 relaxation in VASP, 6 runs (102 to 103 atoms): 255 to 511 s each on 16 vCPUs (AMD EPYC, Intel Xeon).", "r²SCAN response to a field in VASP, 4 runs (102 to 103 atoms): 1,104 to 1,558 s each on 16 vCPUs (AMD EPYC, Intel Xeon).", "r²SCAN+rVV10 force constants in VASP, 4 runs (102 to 103 atoms): 456 to 734 s each on 16 vCPUs (AMD EPYC, Intel Xeon).", "r²SCAN+rVV10 elastic constants in VASP, 6 runs (102 to 103 atoms): 678 to 1,160 s each on 16 vCPUs (AMD EPYC, Intel Xeon).", "HSE06 levels in VASP, 4 runs (102 to 103 atoms): 168 to 274 s each on 16 vCPUs (AMD EPYC).", "r²SCAN optical spectrum in VASP, 4 runs (102 to 103 atoms): 531 to 873 s each on 16 vCPUs (AMD EPYC, Intel Xeon)."]}